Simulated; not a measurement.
{"material": "amorphous Ta₅₅Nb₄₅ oxide", "nominal_atomic_percent": {"Nb": 12.86, "O": 71.43, "Ta": 15.71}, "how_its_cells_were_made": "The learned potential PET-MAD-S 1.6 cooled 6 melts of about 98 atoms (starting temperature 3900 to 4400 K) at 86 to 97 K/ps, with its pressure corrected to DFT's, to 45% of their starting temperature, and then to 300 K in a few ps. VASP, in r²SCAN+rVV10 without spin, then relaxed each glass's atoms and volume at 0 K. Springs kept the hot anions from pairing. So fast a quench leaves more disorder than a real glass has, and the composition may really crystallise or unmix.", "cells": 6, "density": {"method": "The volume that VASP's r²SCAN+rVV10 gave after the learned potential's quench.", "known_error": "It was 4% from the measured density (root mean square) in 45 oxide glasses and dense films.", "caution": "Some of these results are doubtful; see the notes after them.", "g_per_cm3": 5.71, "notes_on_the_results": {"caution": ["In cell 3, 9.3% of the volume lies over 2.2 Å from any atom, where another cell of this glass has 1%. Such holes can put the density, the conductivity and the dielectric constants far under a dense film's."]}}, "thermal_conductivity": {"method": "Calculated by the harmonic theory of Allen and Feldman, in r²SCAN+rVV10 without spin, by our plane-wave PAW DFT code. That relaxed each cell's atoms again at its volume, to 0.003 eV/Å, and found its force constants by perturbation theory, at 500 eV and Γ. They were interpolated to 4×4×4 wavevectors, with the long-ranged forces of the Born charges. A mode's diffusivity sums its couplings to the others by the heat flux, and we gave that sum's delta function a Gaussian's standard deviation of 1.1 to 1.2 meV, which is four spacings of the lower half of the modes. The modes have Bose–Einstein statistics, and the structure is frozen at every temperature. Anharmonicity, the long free paths of sound waves, any electrons' heat and a film's interfaces are left out.", "known_error": "It usually reads low, and it failed its check on films. For about 55 bulk oxide glasses at room temperature, it gave a median 0.8 of the measured value, and 0.65 to 1.1 for eight in ten. About a quarter of those were measured as diffusivities, which we multiplied by our own heat capacities. For 19 oxide and nitride films the median was 0.8 too, but that range was 0.5 to 1.6, and it predicted the changes between one laboratory's films no better than assuming none. In–Zn and In–Ga–Zn oxides read 0.45 to 0.75, and no oxide of Hf or Zr could be checked. Other temperatures are nearly unchecked, and the cold values can be much lower still, as Si₃N₄'s was at 100 K.", "numerical_tests": "In tests on three to fourteen oxide cells each, other k-points, a higher cutoff or HSE06 moved the value at 300 K by under 2%. Twice the atoms moved Al₂O₃'s by 2%, and SiO₂'s by −1 ± 8%. VASP's force constants, with our own sum, agreed within 3% in two cells.", "cautions": ["Some of these results are doubtful; see the notes after them."], "at_300_k_w_per_m_k": 0.645, "its_standard_error_over_the_cells": 0.02, "by_cell_at_300_k_w_per_m_k": {"1": 0.693, "2": 0.638, "3": 0.598, "4": 0.684, "5": 0.67, "6": 0.587}, "thermal_diffusivity_at_300_k_mm2_per_s": 0.317, "by_temperature_w_per_m_k": {"100 K": 0.342, "150 K": 0.459, "200 K": 0.541, "250 K": 0.601, "300 K": 0.645, "400 K": 0.703, "500 K": 0.737, "600 K": 0.759}, "notes_on_the_results": {"cautions": ["In cells 2 and 5, some interpolated modes away from Γ are imaginary, and are left out."]}}, "minimum_thermal_conductivity": {"method": "Cahill and Pohl's formula, for comparison, with the speeds of sound from Voigt's averages of VASP's r²SCAN+rVV10 elastic constants. For those a learned potential proposed how the ions follow a strain.", "known_error": "For about 75 oxides and nitrides, the value at 300 K was a median 1.0 times the measured one, and 0.7 to 1.6 for eight in ten. Such cells' Young's moduli average about a fifth under the measured ones, so the speeds are probably a tenth low.", "longitudinal_and_transverse_speeds_km_per_s": [3.99, 2.22], "at_300_k_w_per_m_k": 0.72, "at_high_temperature_w_per_m_k": 0.77}, "thermodynamics": {"method": "Our harmonic sums over the same r²SCAN+rVV10 modes of our DFT code, at constant volume.", "known_error": "They weren't checked against measurements. They leave out anharmonicity, expansion, the glass transition and the configurational entropy.", "heat_capacity_j_per_g_k": {"100 K": 0.154, "150 K": 0.226, "200 K": 0.282, "250 K": 0.324, "300 K": 0.356, "400 K": 0.398, "500 K": 0.423, "600 K": 0.439}, "vibrational_entropy_at_300_k_j_per_k_and_mole_of_atoms": 20.2, "zero_point_energy_mev_per_atom": 71.5}, "vibrations": {"method": "Our sums over the same harmonic r²SCAN+rVV10 modes and Allen–Feldman diffusivities of our DFT code, with the cells pooled. A participation ratio is 1 where all atoms share a mode's energy equally.", "known_error": "They weren't checked against measurements. In four cells of various glasses, VASP's wavenumbers agreed within about 5 cm⁻¹ (root mean square). So small a cell describes the lowest band poorly, and overstates a localised mode's participation ratio.", "columns": ["per cent of the modes", "their mean diffusivity in mm²/s", "per cent of the conductivity at 300 K", "their mean participation ratio at Γ", "per cent of the infrared intensity at Γ, by the Born charges of every cell"], "by_wavenumber_per_cm": {"0 to 100": [10.8, 0.524, 23.9, 0.26, 1.0], "100 to 200": [17.3, 0.354, 25.0, 0.39, 5.4], "200 to 300": [17.2, 0.315, 20.6, 0.42, 12.6], "300 to 400": [13.9, 0.262, 12.4, 0.37, 11.9], "400 to 500": [12.2, 0.19, 6.8, 0.27, 11.5], "500 to 600": [7.0, 0.185, 3.2, 0.17, 17.8], "600 to 700": [9.0, 0.235, 4.3, 0.22, 27.9], "700 to 800": [3.6, 0.17, 1.0, 0.16, 7.0], "800 to 900": [4.0, 0.379, 1.9, 0.23, 2.8], "900 to 1000": [4.7, 0.21, 1.0, 0.16, 2.1], "1000 to 1100": [0.5, 0.042, 0.0, 0.07, 0.1]}}, "dielectric_response": {"method": "Perturbation theory in r²SCAN+rVV10 by our DFT code, on a shifted 2×2×2 mesh, with the ions' part from the harmonic modes at Γ. One soft mode can dominate that part in a cell, so these are medians over every cell.", "known_error": "These weren't themselves checked against measurements. In 356 oxide cells both constants were a median 2% above those of a method in VASP, whose static constant erred by about 25% against measured oxides. That one was 1.6 to 1.8 times too high for five of nine films with much La or Zr, and only 0.4 to 0.6 of the four highest measured constants, those of Nb₂O₅, SrTa₂O₆, LaLuO₃ and a bismuth borate.", "electronic_dielectric_constant": 4.26, "static_dielectric_constant": 22.8, "mean_born_charges_e": {"Nb": 6.22, "O": -2.51, "Ta": 6.24}}, "run_times": ["r²SCAN+rVV10 relaxation, perturbation theory with a field and Allen–Feldman sums in our DFT code, 6 runs (98 atoms): 490 to 1,000 s each on 16 vCPUs (AMD EPYC)."]}